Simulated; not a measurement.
{"material": "amorphous Ta₇₁Si₂₄Ga₅ oxide", "nominal_atomic_percent": {"Ga": 1.5, "O": 69.97, "Si": 7.21, "Ta": 21.32}, "how_its_cells_were_made": "The learned potential PET-MAD-S 1.6 cooled 6 melts of about 101 atoms (starting temperature 4200 to 4500 K) at 93 to 98 K/ps, with its pressure corrected to DFT's, to 45% of their starting temperature, and then to 300 K in a few ps. VASP, in r²SCAN+rVV10 without spin, then relaxed each glass's atoms and volume at 0 K. Springs kept the hot anions from pairing. So fast a quench leaves more disorder than a real glass has, and the composition may really crystallise or unmix.", "cells": 6, "density": {"method": "The volume that VASP's r²SCAN+rVV10 gave after the learned potential's quench.", "known_error": "It was 4% from the measured density (root mean square) in 45 oxide glasses and dense films.", "g_per_cm3": 6.1}, "thermal_conductivity": {"method": "Calculated by the harmonic theory of Allen and Feldman, in r²SCAN+rVV10 without spin, by our plane-wave PAW DFT code. That relaxed each cell's atoms again at its volume, to 0.003 eV/Å, and found its force constants by perturbation theory, at 500 eV and Γ. They were interpolated to 4×4×4 wavevectors, with the long-ranged forces of the Born charges. A mode's diffusivity sums its couplings to the others by the heat flux, and we gave that sum's delta function a Gaussian's standard deviation of 1.1 to 1.3 meV, which is four spacings of the lower half of the modes. The modes have Bose–Einstein statistics, and the structure is frozen at every temperature. Anharmonicity, the long free paths of sound waves, any electrons' heat and a film's interfaces are left out.", "known_error": "It usually reads low, and it failed its check on films. For about 55 bulk oxide glasses at room temperature, it gave a median 0.8 of the measured value, and 0.65 to 1.1 for eight in ten. About a quarter of those were measured as diffusivities, which we multiplied by our own heat capacities. For 19 oxide and nitride films the median was 0.8 too, but that range was 0.5 to 1.6, and it predicted the changes between one laboratory's films no better than assuming none. In–Zn and In–Ga–Zn oxides read 0.45 to 0.75, and no oxide of Hf or Zr could be checked. Other temperatures are nearly unchecked, and the cold values can be much lower still, as Si₃N₄'s was at 100 K.", "numerical_tests": "In tests on three to fourteen oxide cells each, other k-points, a higher cutoff or HSE06 moved the value at 300 K by under 2%. Twice the atoms moved Al₂O₃'s by 2%, and SiO₂'s by −1 ± 8%. VASP's force constants, with our own sum, agreed within 3% in two cells.", "cautions": ["Some of these results are doubtful; see the notes after them."], "at_300_k_w_per_m_k": 0.606, "its_standard_error_over_the_cells": 0.02, "by_cell_at_300_k_w_per_m_k": {"1": 0.658, "2": 0.622, "3": 0.556, "4": 0.583, "5": 0.574, "6": 0.642}, "thermal_diffusivity_at_300_k_mm2_per_s": 0.299, "by_temperature_w_per_m_k": {"100 K": 0.329, "150 K": 0.433, "200 K": 0.507, "250 K": 0.563, "300 K": 0.606, "400 K": 0.666, "500 K": 0.703, "600 K": 0.727}, "notes_on_the_results": {"cautions": ["In cells 1, 5 and 6, some interpolated modes away from Γ are imaginary, and are left out."]}}, "minimum_thermal_conductivity": {"method": "Cahill and Pohl's formula, for comparison, with the speeds of sound from Voigt's averages of VASP's r²SCAN+rVV10 elastic constants. For those a learned potential proposed how the ions follow a strain.", "known_error": "For about 75 oxides and nitrides, the value at 300 K was a median 1.0 times the measured one, and 0.7 to 1.6 for eight in ten. Such cells' Young's moduli average about a fifth under the measured ones, so the speeds are probably a tenth low.", "longitudinal_and_transverse_speeds_km_per_s": [3.83, 2.15], "at_300_k_w_per_m_k": 0.72, "at_high_temperature_w_per_m_k": 0.77}, "thermodynamics": {"method": "Our harmonic sums over the same r²SCAN+rVV10 modes of our DFT code, at constant volume.", "known_error": "They weren't checked against measurements. They leave out anharmonicity, expansion, the glass transition and the configurational entropy.", "heat_capacity_j_per_g_k": {"100 K": 0.141, "150 K": 0.207, "200 K": 0.26, "250 K": 0.3, "300 K": 0.332, "400 K": 0.377, "500 K": 0.404, "600 K": 0.422}, "vibrational_entropy_at_300_k_j_per_k_and_mole_of_atoms": 19.1, "zero_point_energy_mev_per_atom": 79.0}, "vibrations": {"method": "Our sums over the same harmonic r²SCAN+rVV10 modes and Allen–Feldman diffusivities of our DFT code, with the cells pooled. A participation ratio is 1 where all atoms share a mode's energy equally.", "known_error": "They weren't checked against measurements. In four cells of various glasses, VASP's wavenumbers agreed within about 5 cm⁻¹ (root mean square). So small a cell describes the lowest band poorly, and overstates a localised mode's participation ratio.", "columns": ["per cent of the modes", "their mean diffusivity in mm²/s", "per cent of the conductivity at 300 K", "their mean participation ratio at Γ", "per cent of the infrared intensity at Γ, by the Born charges of every cell"], "by_wavenumber_per_cm": {"0 to 100": [10.4, 0.526, 25.9, 0.25, 0.5], "100 to 200": [16.3, 0.339, 25.2, 0.36, 2.8], "200 to 300": [15.3, 0.293, 19.0, 0.39, 8.2], "300 to 400": [12.9, 0.246, 12.1, 0.34, 10.5], "400 to 500": [10.5, 0.157, 5.5, 0.23, 7.6], "500 to 600": [8.3, 0.126, 2.9, 0.16, 11.7], "600 to 700": [7.3, 0.188, 3.1, 0.16, 19.6], "700 to 800": [5.3, 0.269, 2.6, 0.18, 14.0], "800 to 900": [4.1, 0.325, 1.9, 0.18, 8.6], "900 to 1000": [4.4, 0.262, 1.2, 0.16, 9.2], "1000 to 1100": [4.0, 0.196, 0.6, 0.1, 5.5], "1100 to 1200": [1.1, 0.094, 0.1, 0.04, 1.8], "1200 to 1300": [0.1, 0.004, 0.0, 0.02, 0.1]}}, "dielectric_response": {"method": "Perturbation theory in r²SCAN+rVV10 by our DFT code, on a shifted 2×2×2 mesh, with the ions' part from the harmonic modes at Γ. One soft mode can dominate that part in a cell, so these are medians over every cell.", "known_error": "These weren't themselves checked against measurements. In 356 oxide cells both constants were a median 2% above those of a method in VASP, whose static constant erred by about 25% against measured oxides. That one was 1.6 to 1.8 times too high for five of nine films with much La or Zr, and only 0.4 to 0.6 of the four highest measured constants, those of Nb₂O₅, SrTa₂O₆, LaLuO₃ and a bismuth borate.", "electronic_dielectric_constant": 3.58, "static_dielectric_constant": 12.8, "mean_born_charges_e": {"Ga": 3.2, "O": -2.24, "Si": 3.97, "Ta": 5.77}}, "run_times": ["r²SCAN+rVV10 relaxation, perturbation theory with a field and Allen–Feldman sums in our DFT code, 6 runs (97 to 103 atoms): 510 to 625 s each on 16 vCPUs (AMD EPYC)."]}